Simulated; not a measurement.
{"formula": "KTlSb2O4", "space_group": "C2", "property": "relaxed structure and formation energy", "method": {"name": "r²SCAN", "program": "our DFT code", "known_error": "On oxides and halides in our tests, it missed measured formation enthalpies by 0.07 eV per atom and volumes by 1% on average. Its competing phases and elements may have used any of our builds. Put on one zero, their energies agreed within 0.13 meV per atom in nine of ten, but about one magnetic run in fifty ended in another state."}, "notes": ["The values with spin–orbit coupling rest on a further run, with no atom moved. All the others leave it out. In our tests on six compounds, our DFT code and VASP differed by 0.01 eV per atom on average in the coupling's effect on the formation energy.", "The hull is built from a list of measured and predicted phases of these elements, in the same method. Most of those were relaxed by a learned potential and then loosely by DFT, which in a few left the potential's cell as it was.", "Without spin–orbit coupling, which lowers free atoms of Tl, Pb, Bi and Po, the cohesive energy is too high.", "A label such as Sb1 counts that element's sites, in the structure's order.", "The formation energy is relative to bcc K, hcp Tl, rhombohedral Sb and O₂ molecules.", "Our list of phases has no other structure of this formula, so none was compared.", "The gap in r²SCAN is typically 20 to 30% too narrow, by our tests."], "values": {"formation_energy_eV_per_atom": -1.407, "energy_above_hull_meV_per_atom": 20, "cohesive_energy_eV_per_atom": 3.83, "band_gap_eV": 2.17, "gap_is_direct": false, "least_direct_gap_eV": 2.44, "density_g_per_cm3": 5.59, "volume_Å3_per_atom": 20.45, "magnetic_order": "none", "formation_energy_with_spin_orbit_eV_per_atom": -1.38, "band_gap_with_spin_orbit_eV": 2.12, "least_direct_gap_with_spin_orbit_eV": 2.39, "dimensions_of_bonding": 3, "is_polar": true, "nearest_neighbours_Å": {"Sb–O": 1.98, "Tl–O": 2.63, "K–O": 2.65}, "neighbours": {"K": "6 O (2 at 2.65, 2 at 2.77 and 2 at 3.57 Å)", "Tl": "4 O (2 at 2.63 and 2 at 2.70 Å) [TlO₄, all to one side, with angles of 63, 88, 104 and 134°]", "Sb1": "4 O (2 at 1.98 and 2 at 2.16 Å) [SbO₄, all to one side, with angles of 77, 85, 106 and 150°]", "Sb2": "4 O (2 at 1.99 and 2 at 2.15 Å) [SbO₄, all to one side, with angles of 77, 86, 108 and 152°]", "O1": "2 Sb at 1.98 and 2.15 Å (103° apart), 1 Tl at 2.63 Å and 2 K at 2.77 and 3.57 Å", "O2": "2 Sb at 1.99 and 2.16 Å (103° apart), 1 K at 2.65 Å and 1 Tl at 2.70 Å"}, "shortest_distances_of_other_pairs_Å": {"Sb–Sb": 3.24, "K–Tl": 3.77, "Tl–Sb": 3.77, "K–Sb": 3.78}, "lowest_mixture_of_other_formulas": [{"formula": "KSbO2", "space_group": "C2/c", "share_of_atoms": 0.5, "formation_energy_eV_per_atom": -1.654, "structure_is_from": "the Materials Project"}, {"formula": "TlSbO2", "space_group": "Pbcm", "share_of_atoms": 0.5, "formation_energy_eV_per_atom": -1.201, "structure_is_from": "our own calculations"}], "energy_above_that_mixture_meV_per_atom": 20}, "structure": {"cell": {"a": 7.478, "b": 9.854, "c": 5.485, "beta": 125.96}, "sites": [["K", "2a", 0, 0, 0], ["Tl", "2b", 0, 0.2792, 0.5], ["Sb", "2a", 0, 0.5542, 0], ["Sb", "2b", 0, 0.7293, 0.5], ["O", "4c", 0.1976, 0.6757, 0.9693], ["O", "4c", 0.2015, 0.6111, 0.4692]], "relaxed_in": "r²SCAN", "before_relaxation": {"source": "a calculated one from the Open Quantum Materials Database", "space_group": "C2", "cell": {"a": 7.79, "b": 8.507, "c": 5.602, "beta": 124.47}, "sites": [["K", "2a", 0, 0, 0], ["Tl", "2b", 0, 0.2763, 0.5], ["Sb", "2a", 0, 0.5376, 0], ["Sb", "2b", 0, 0.7364, 0.5], ["O", "4c", 0.1846, 0.6854, 0.9647], ["O", "4c", 0.1889, 0.5916, 0.4673]]}}, "notes_on_the_results": {"notes": ["DFT reaches this structure both by itself and after a learned potential has taken the relaxation's first steps. No distortion of lower symmetry was looked for, except any that an order of spins or orbitals brings, so the crystal may be unstable against one.", "Through its 4 O, Tl shares edges with 2 Sb, and corners with 4 Sb. Through its 4 O, Sb1 shares edges with 2 Tl and 2 Sb. Through its 4 O, Sb2 shares edges with 2 Sb, and corners with 4 Tl. That count leaves out K.", "No moments survive from a start with parallel spins.", "The band gap is indirect, from Γ to the zone-boundary point k = (0, 1, 0). The least direct gap lies at the zone-boundary point k = (0, 1, 0). Here k is in the reciprocal axes of the conventional cell."]}, "run_times": {"relaxation_and_ground_state": ["The learned potential PET-MAD, first guess at the structure, which DFT may not use (8 atoms): 8 s on 4 vCPUs (AMD EPYC).", "Our DFT code, r²SCAN single point, 4 runs (8 atoms): from 10 s (36 k-points) to 29 s (252 k-points) on 4 vCPUs (Intel Xeon), summing to 86 s.", "Our DFT code, r²SCAN relaxation, 3 runs (8 atoms): from 10 s (36 k-points, 2 steps) to 29 s (45 k-points, 8 steps) on 4 vCPUs (Intel Xeon), summing to 59 s.", "Our DFT code, r²SCAN single point with band energies, 2 runs (8 atoms, 60 k-points): 9 s (bands at 10 k-points) and 27 s (bands at 129 k-points) on 4 vCPUs (Intel Xeon).", "Our DFT code, r²SCAN+SOC single point with band energies (8 atoms, 36 k-points, bands at 12 k-points): 33 s on 4 vCPUs (Intel Xeon).", "Together these used 15 vCPU-minutes."]}}